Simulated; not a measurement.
{"formula": "Mn3Ge", "space_group": "P6_3/mmc", "property": "dilute substitutional solute", "of": {"solute": "Sr"}, "method": {"name": "r²SCAN supercell, relaxed in a fixed cell and corrected for its strain", "program": "dft", "known_error": "In pure non-magnetic metals, plain r²SCAN missed 22 measured heats of solution by 0.13 eV on average and up to 0.5, 32 changes of volume by 0.6 Å³ and up to 3.8, with transition metals' the worst, and 18 bindings with a vacancy by 0.07 eV and up to 0.2, and all three heats at saturation were 0.3 to 0.7 eV too high; no compound was checked; no magnet was checked in this functional."}, "notes": ["One atom of Sr took the place of one of Mn or Ge in a ferrimagnetic supercell of 64 atoms that repeats every 10.3 Å, and the atoms were relaxed in the fixed cell. Each of three unlike sites was calculated.", "No site between the atoms was calculated. Each relaxation kept its starting symmetry, so a lower form with less would have been missed. Zero-point motion and the entropy of vibrations are left out.", "The remaining notes are on the crystal's structure and ground state.", "A real form can lie above another if it is made at high pressure or temperature. DFT can also misrank two forms, as r²SCAN puts rutile above anatase, and hcp Co above bcc.", "r²SCAN can give a metal moments that are too large, or that the real one lacks, and can choose the wrong order.", "r²SCAN's large moments on Mn made several metals' volumes over 5% too large in our tests."], "caution": "Some of these results are doubtful; see the notes after them.", "values": {"replaces": "Mn", "heat_of_solution_from_its_element_eV": 2.92, "chemical_potential_of_the_replaced_atom_for_that_heat_from_its_element_eV": -0.05, "heat_of_solution_at_saturation_eV": 4.48, "change_of_volume_Å3_per_solute_atom": 38.7}, "structure": {"cell": {"a": 5.35, "c": 4.41}, "sites": [["Mn", "6h", 0.8339, 0.6678, 0.25], ["Ge", "2c", "1/3", "2/3", 0.25]], "relaxed_in": "r²SCAN", "starting_structure": "a calculated one from the Materials Project"}, "ground_state": {"method": "r²SCAN", "program": "dft", "energy_above_hull_meV_per_atom": 36, "magnetic_order": "ferrimagnetic"}, "notes_on_the_results": {"notes": ["Its heat of solution on Mn is 2.92 eV, counted from fcc Sr (space group Fm-3m, ferromagnetic in r²SCAN, unlike the real metal; the moments lower it by about 8 meV per atom). That is for the growth of the host that favours the solute most, with a chemical potential, counted from the element at 0 K, of −0.05 eV for Mn, in equilibrium with solid Mn₅Ge₂ from the Materials Project. It would be 3.37 eV on Mn and 4.15 eV on Ge, in the growth that favours each. At saturation the heat on Mn is 4.48 eV, with chemical potentials, counted from the elements at 0 K, of −1.56 eV for Sr and −0.05 eV for Mn, in equilibrium with solid Mn₄Ge from our own calculations and solid SrMn₂Ge₂ from the Materials Project. That heat depends on how stable solid Mn₄Ge really is, for which only a predicted structure was used. The higher that is, the less dissolves. The host lies 36 meV per atom above its competing phases, which set the chemical potentials. Its own atoms' are on average that much higher, and one element's may be several times that, which would shift the heats.", "Relaxing moves the nearest atoms: 8 Mn by 0.16 Å outwards on average; 4 Ge by 0.18 Å outwards on average. By the cell's stress and the host's bulk modulus, each atom of Sr would swell the crystal by 38.7 Å³, or 284% of a mean atom's volume. For the fixed cell's strain, 0.26 eV has been taken off its energy there. For so large a misfit, larger cells changed the heats by up to 0.2 eV in our tests. The Sr has next to no moment. It changes the crystal's net moment by −3.14 μB.", "The remaining notes are on the crystal's structure and ground state.", "Another structure of this formula, one from our own calculations in space group I4/mmm, lies 29 meV per atom below the crystal.", "A non-collinear magnetic order, of which none was calculated, is likely to be lower.", "In its magnetic order, a distortion strains the crystal by up to 0.6% and shifts atoms by up to 0.06 Å, which is averaged out in the structure that is given."]}, "run_times": {"this_property": ["Choice of a supercell: 2 s on 16 vCPUs (Intel Xeon).", "r²SCAN single point (8 atoms, 1,536 k-points, spin-polarised): 42 s on 4 vCPUs (Intel Xeon 6975P-C).", "r²SCAN single point, 2 runs (8 atoms, 1,536 k-points, spin-polarised): 21 s each on 16 vCPUs (AMD EPYC).", "r²SCAN single point, 3 runs (64 atoms, 192 k-points, spin-polarised): 5.2 to 8.4 min each on 32 vCPUs (AMD EPYC), summing to 19 min.", "r²SCAN relaxation in a fixed cell, 6 runs (64 atoms, 3×3×3 k-mesh, spin-polarised): from 3.5 min (5 steps) to 7.7 min (6 steps) on 16 vCPUs (AMD EPYC), summing to 29 min.", "Together these used 18 vCPU-hours.", "Its runs, timed or not, include those on the perfect crystal, but not any shared ones behind its elements' energies and its competing phases."]}}